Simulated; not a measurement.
{"formula": "CaMgSn", "space_group": "Pnma", "property": "relaxed structure and formation energy", "method": {"name": "r²SCAN", "program": "dft", "known_error": "On alloys and other crystals with few anions or none in our tests, it missed measured formation enthalpies by 0.05 eV per atom and volumes by 1.5% on average."}, "notes": ["A learned potential took the relaxation's first steps, and DFT finished it. No distortion of lower symmetry was looked for, except any that an order of spins or orbitals brings, so the crystal may be unstable against one.", "The values with spin–orbit coupling rest on a further run, with no atom moved. All the others leave it out.", "The hull is built from a list of measured and predicted phases of these elements, in the same method. Most of those were relaxed by a learned potential and then loosely by DFT, which in a few left the potential's cell as it was.", "The formation energy is relative to fcc Ca, hcp Mg and grey Sn.", "r²SCAN puts grey tin, the reference for Sn, about 0.1 eV per atom too far below white tin, the metal (against the real difference in Mehl et al., arXiv:2010.07168). So a metal's formation energy can be about 0.1 eV too high for each Sn atom, as our fit to measured intermetallics also finds, with a wide scatter. That changes its energy above the hull only where elemental Sn is a competing phase."], "caution": "Some of these results are doubtful; see the notes after them.", "structure": {"cell": {"a": 7.871, "b": 4.695, "c": 8.745}, "sites": [["Ca", "4c", 0.0188, 0.25, 0.1837], ["Mg", "4c", 0.1432, 0.25, 0.5635], ["Sn", "4c", 0.2664, 0.25, 0.8849]], "relaxed_in": "r²SCAN", "before_relaxation": {"source": "a measured one from the Crystallography Open Database", "space_group": "Pnma", "cell": {"a": 7.86, "b": 4.66, "c": 8.74}, "sites": [["Ca", "4c", 0.018, 0.25, 0.183], ["Mg", "4c", 0.148, 0.25, 0.561], ["Sn", "4c", 0.268, 0.25, 0.886]]}}, "values": {"formation_energy_eV_per_atom": -0.65, "energy_above_hull_meV_per_atom": 0, "cohesive_energy_eV_per_atom": 3.0, "band_gap_eV": 0.0, "states_at_fermi_level_per_eV_per_atom": 0.04, "unenhanced_sommerfeld_coefficient_mJ_per_K2_per_mol_of_atoms": 0.09, "density_g_per_cm3": 3.76, "volume_Å3_per_atom": 26.93, "magnetic_order": "none", "formation_energy_with_spin_orbit_eV_per_atom": -0.651, "band_gap_with_spin_orbit_eV": 0.0, "states_at_fermi_level_with_spin_orbit_per_eV_per_atom": 0.05, "dimensions_of_bonding": 3, "is_polar": false, "nearest_neighbours_Å": {"Mg–Sn": 2.91, "Ca–Sn": 3.26}, "neighbours": {"Ca": "5 Sn (1 at 3.26, 2 at 3.30 and 2 at 3.39 Å), 6 Mg at 3.46 to 3.70 Å and 4 Ca (2 at 3.99 and 2 at 4.10 Å)", "Mg": "4 Sn (2 at 2.91, 1 at 2.97 and 1 at 3.00 Å), 2 Mg at 3.44 Å and 6 Ca at 3.46 to 3.70 Å", "Sn": "4 Mg (2 at 2.91, 1 at 2.97 and 1 at 3.00 Å) and 5 Ca (1 at 3.26, 2 at 3.30 and 2 at 3.39 Å)"}, "lowest_mixture_of_other_formulas": [{"formula": "Ca3Mg4Sn4", "space_group": "Immm", "share_of_atoms": 0.733, "formation_energy_eV_per_atom": -0.555, "structure_is_from": "Alexandria"}, {"formula": "Ca2Sn", "space_group": "Pnma", "share_of_atoms": 0.2, "formation_energy_eV_per_atom": -0.766, "structure_is_from": "the Materials Project"}, {"formula": "Mg", "share_of_atoms": 0.067}], "energy_above_that_mixture_meV_per_atom": -89}, "measured": ["Measured at an unlisted temperature: a = 7.860 Å, b = 4.660 Å and c = 8.740 Å (Eisenmann et al., Zeitschrift für anorganische und allgemeine Chemie 391, 241, 1972; COD 1539684). The relaxed volume is 0.9% larger. In the measured cell, the relaxed fractional coordinates put every atom within 0.05 Å of its measured place.", "Measured: volume 26.68 Å³/atom (diffraction)."], "notes_on_the_results": {"notes": ["The states at the Fermi level are averaged over about 0.1 eV. Its bands overlap so little that this average may be what gives it most of them, so they and the Sommerfeld coefficient are only rough.", "Learned potentials relaxed some other structures of this formula and put them higher, and DFT didn't calculate them, so one may still be lower. The nearest are in space groups P6_3mc and F-43m, and are estimated to lie about 55 and 285 meV per atom higher.", "The relaxed crystal is itself among the listed phases, one from the Materials Project, and the Materials Project or the COD lists a sample in its space group.", "No moments survive from a start with parallel spins.", "It has no gap, as the valence and conduction bands overlap, by at least 0.07 eV.", "With spin–orbit coupling it has no gap, as the valence and conduction bands overlap by at least 0.11 eV. Without it there is none, as they overlap by at least 0.07 eV. The two overlaps come from different k-points, so a change in them needn't all be the coupling's.", "Its bands, in r²SCAN, touch or overlap only slightly, and that functional can close a real gap."]}, "run_times": {"relaxation_and_ground_state": ["The learned potential PET-MAD, first guess at the structure, which DFT may not use (12 atoms): 12 s on 4 vCPUs (AMD EPYC).", "r²SCAN single point, 3 runs (12 atoms): from 8 s (108 k-points, light settings) to 30 s (108 k-points, spin-polarised, light settings) on 4 vCPUs, summing to 58 s.", "r²SCAN single point (12 atoms, 300 k-points): 9 s on 16 vCPUs (AMD EPYC).", "r²SCAN relaxation (12 atoms, 128 k-points, 4 steps): 59 s on 4 vCPUs (Intel Xeon 6975P-C).", "r²SCAN single point with band energies, 2 runs (12 atoms, 144 k-points): 5 s (bands at 137 k-points) and 6 s (bands at 426 k-points) on one H100 GPU.", "r²SCAN single point with band energies, 2 runs (12 atoms, 144 k-points): 20 s (bands at 6 k-points) and 37 s (bands at 21 k-points) on 4 vCPUs (Intel Xeon).", "r²SCAN single point with density of states (12 atoms, 72 k-points, 576-point k-mesh for the density of states): 26 s on 4 vCPUs (AMD EPYC).", "r²SCAN+SOC single point with density of states (12 atoms, 72 k-points, 576-point k-mesh for the density of states): 1.7 min on 16 vCPUs (AMD EPYC).", "r²SCAN+SOC single point with band energies (12 atoms, 72 k-points, bands at 15 k-points): 35 s on 16 vCPUs (AMD EPYC).", "Together these used 53 vCPU-minutes and 11 s of an H100."]}}